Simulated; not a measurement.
{"formula": "Sr4RuNbO8", "space_group": "Cmmm", "property": "magnetic ground state among collinear orders", "method": {"name": "r²SCAN", "program": "dft", "known_error": "On insulators without a U in our tests, it told rightly whether a magnet has a net moment or is an antiferromagnet in 124 of 135, missed measured ordered moments by 0.4 μB on average, and gave an order to 9 of 22 that really have none. Its competing phases and elements may have used one too. Put on one zero, their energies agreed within 0.13 meV per atom in nine of ten, but about one magnetic run in fifty ended in another state."}, "notes": ["The moments are spins alone, and a site's is that within a sphere whose radius is about 0.4 of its atom's shortest bond. That holds only a third to three quarters of a 4d or 5d ion's spin.", "A label such as O1 counts that element's sites, in the structure's order."], "caution": "Some of these results are doubtful; see the notes after them.", "values": {"magnetic_order": "antiferromagnetic", "kind_of_order_is_decided_in_this_method": true, "net_moment_μB_per_formula_unit": 0.0, "site_moments_μB": {"Ru": [0.6, -0.6], "O1": [0.06, -0.06]}, "list_of_orders": [{"order": "the ground state's order (spins opposed in none of the Ru–Ru pairs at 5.57 Å, none at 5.64 Å and all at 6.92 Å)", "energy_meV_per_magnetic_atom": -2.1}, {"order": "spins opposed in all of the Ru–Ru pairs at 5.57 Å, none at 5.64 Å and all at 6.92 Å", "energy_meV_per_magnetic_atom": -1.4}, {"order": "spins opposed in all of the Ru–Ru pairs at 5.57 Å, all at 5.64 Å and half at 6.92 Å", "energy_meV_per_magnetic_atom": -0.7}, {"order": "spins opposed in none of the Ru–Ru pairs at 5.57 Å, all at 5.64 Å and half at 6.92 Å", "energy_meV_per_magnetic_atom": 0.0}, {"order": "parallel spins", "energy_meV_per_magnetic_atom": 0}]}, "structure": {"cell": {"a": 5.64, "b": 12.631, "c": 5.565}, "sites": [["Sr", "4i", 0, 0.3532, 0], ["Sr", "4j", 0, 0.1437, 0.5], ["Ru", "2a", 0, 0, 0], ["Nb", "2c", 0.5, 0, 0.5], ["O", "4i", 0, 0.163, 0], ["O", "4j", 0, 0.3387, 0.5], ["O", "8o", 0.2545, 0, 0.2529]], "relaxed_in": "r²SCAN", "starting_structure": "a calculated one, made by putting other elements into a structure from the Materials Project or the Crystallography Open Database and relaxing it with the learned potential PET-OMat"}, "ground_state": {"method": "r²SCAN", "program": "dft", "energy_above_hull_meV_per_atom": 13}, "notes_on_the_results": {"notes": ["By their coarse meshes of k-points, the list's energies can be several meV off.", "Spins are parallel out to 5.64 Å, and opposed in all of the Ru–Ru pairs at 6.92 Å and in none at 7.92 Å. The spins form alternating (010) layers, 6.3 Å apart.", "This is the lowest state found from nine collinear starts. The list's distances and energies, per Ru, are from rougher runs with fewer k-points, on the structure relaxed from parallel spins. With the full k-points, and relaxed only where that promised a gain, this state lies 2.0 meV per Ru below parallel spins. Relaxing this order promised next to no gain, so its structure is the one to which the parallel start relaxed. The list leaves out further states, from +1.1 up.", "Without a U, the gap in r²SCAN of a compound with moments on an open d shell can be several times too narrow.", "The ground state leaves out spin–orbit coupling, which is strong on Ru, and can change or remove the moments, and with them the order and any gap."]}}